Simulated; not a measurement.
{"formula": "Sr2Pd3AgSb4", "space_group": "P-4m2", "property": "optical response and colour of a metal", "method": {"name": "r²SCAN", "program": "dft", "known_error": "In our tests on 21 metals, its reflectance near 633 nm missed the measured one by 4 percentage points in the median, but by 19 to 28 in copper, TiN and AuAl₂, and in an earlier test by 38 in VN."}, "notes": ["The spectrum is that of independent particles, without local fields or spin–orbit coupling. The free electrons' damping isn't calculated, but taken as 0.1 eV. The transitions between bands are smeared by 0.1 eV, and their lifetimes, which would smooth peaks and dips, are left out.", "A reflectance is a flat surface's at normal incidence, and the colour is that of its mirror reflection in daylight. They and ε are means over polarisations. The film is free-standing and has that mean ε, and the sunlight is AM1.5G. The sphere is far smaller than the wavelength, and a value for a range is a mean over photon energy. The dip is the lowest clear local minimum from 390 to 750 nm, and its place is only rough.", "The lowest plasmon is taken as the first energy at which ε₁ rises through zero with an ε₂ under 2, or under 5 if that zero is sharp. The strongest peak of energy loss can lie far higher. Over 8 eV ε₁ often grazes zero, so the plasmon can be many eV wide, and another zero could have counted. Its energy hasn't been tested against measurement."], "values": {"unscreened_plasma_energy_of_free_electrons_eV": 4.12, "least_unscreened_plasma_energy_over_polarisations_eV": 3.46, "polarisation_of_plasmon_and_onset": "across c", "lowest_plasmon_eV": 12.69, "interband_onset_eV": null, "reflectance_percent": {"450 nm": 27, "550 nm": 39, "633 nm": 58, "650 nm": 60}, "permittivity_at_633_nm": {"ε1": -5.5, "ε2": 6.8}, "dip_in_reflectance": {"wavelength_nm": 490, "reflectance_percent": 21}, "interband_ε2": {"0.5 eV": 68, "0.75 eV": 44, "1 eV": 32, "1.25 eV": 22, "1.5 eV": 12, "2 eV": 6.2, "3 eV": 9.3, "5 eV": 7.5}, "plasmonic_quality_−ε1/ε2_at_633_nm": 0.81, "colour_CIELAB": {"L*": 70, "a*": 17, "b*": 19, "C*": 26}, "sunlight_absorbed_by_an_opaque_piece_percent": 42, "daylight_through_a_10_nm_film_percent": 60, "width_of_hyperbolic_range_eV": 0.0, "absorption_of_a_small_sphere_in_water_um2_per_um3": {"400 to 700 nm": 27, "700 to 1350 nm": 6.5}, "mean_interband_ε2_from_800_to_2500_nm": 33}, "structure": {"cell": {"a": 4.679, "c": 10.965}, "sites": [["Sr", "2g", 0, 0.5, 0.245], ["Pd", "1a", 0, 0, 0], ["Pd", "2g", 0, 0.5, 0.6236], ["Ag", "1b", 0.5, 0.5, 0], ["Sb", "1c", 0.5, 0.5, 0.5], ["Sb", "1d", 0, 0, 0.5], ["Sb", "2g", 0, 0.5, 0.8645]], "relaxed_in": "r²SCAN", "starting_structure": "a calculated one from the Alexandria database"}, "ground_state": {"method": "r²SCAN", "program": "dft", "energy_above_hull_meV_per_atom": 13, "magnetic_order": "none"}, "notes_on_the_results": {"notes": ["The free electrons' plasma energy is 4.12 eV (4.4 across c and 3.5 along c). The plasmon is given for light polarised across c, where the crystal conducts best. That polarisation's ε₁ first rises through zero at 2.38 eV, but with an ε₂ of 4.3 that is too damped to count as a plasmon. With such a loss a zero counts only if its width is under a fifth of its energy, and this one's width is 0.54 eV. The lowest zero that is sharp, or has little loss, is the plasmon at 12.69 eV.", "Up to 8 eV, the mean ε₂ of the transitions between bands has a local peak of 9.9 at 3.2 eV. For light polarised across c, the ε₂ of the transitions between bands is already over 1 at 0.3 eV, the lowest energy that is looked at, so no onset is given. A clear window, in which it stays under 1 just above the plasmon, is looked for only where the plasmon lies under 5 eV.", "At 633 nm, depending on the polarisation, it reflects 61% across c and 54% along c, a contrast of 7 points.", "Between 0.5 and 5 eV, a small sphere of it in water absorbs with its most prominent peak at 2.22 eV, where its cross-section for each volume is 47 μm² per μm³ and ε is −2.5 + 4.8i for the polarisation that absorbs most. By 5 eV that cross-section has risen further, to 60. The sphere's plasmon needs ε₁ near −3.5 and a small ε₂.", "From 4.75 eV to 5.09 eV, ε₁ is negative for one polarisation and positive for another, and that is the widest of several such stretches. But to count as hyperbolic it has to be larger in size than ε₂ in both, and no such range is 0.05 eV wide. Within that stretch it comes nearest at 4.92 eV, where ε is −0.34 + 7.6i across c and 0.36 + 7.5i along c."]}, "run_times": {"this_property": ["r²SCAN single point with independent-particle optics (10 atoms, 256 k-points, 128-point k-mesh for the optics, 170 bands, k·p interpolation between the k-points): 2.2 min on 4 vCPUs (AMD EPYC)."]}}